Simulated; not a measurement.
{"formula": "NaBaFe2F9", "space_group": "P2_1/c", "property": "band gap", "method": {"name": "HSE06, without phonons or spin–orbit coupling", "program": "dft", "known_error": "In our tests on 44 magnetic insulators of 3d metals, HSE06 missed the measured gap, mostly an edge of absorption, by 0.7 eV on average, and was usually too wide."}, "notes": ["Excitations within a partly filled d shell can absorb light far below this gap.", "Coordinates of k are in the reciprocal axes of the conventional cell.", "The remaining notes are on the crystal's structure and ground state.", "r²SCAN+U can choose the wrong magnetic order, or give one to a crystal that really has none."], "structure": {"cell": {"a": 5.458, "b": 17.478, "c": 8.951, "beta": 125.17}, "sites": [["Na", "4e", 0.0302, 0.0383, 0.2946], ["Ba", "4e", 0.1559, 0.7138, 0.9358], ["Fe", "4e", 0.3132, 0.1236, 0.0915], ["Fe", "4e", 0.49, 0.5811, 0.7329], ["F", "4e", 0.0867, 0.5764, 0.4984], ["F", "4e", 0.1123, 0.0825, 0.5525], ["F", "4e", 0.1147, 0.208, 0.9322], ["F", "4e", 0.2859, 0.1644, 0.2783], ["F", "4e", 0.2988, 0.6652, 0.2988], ["F", "4e", 0.3249, 0.0683, 0.9042], ["F", "4e", 0.3118, 0.5792, 0.8609], ["F", "4e", 0.4915, 0.1889, 0.7805], ["F", "4e", 0.4979, 0.0314, 0.2414]], "relaxed_in": "r²SCAN+U (U = 2.5 eV on Fe)", "starting_structure": "a measured one from the Crystallography Open Database"}, "values": {"band_gap_eV": 5.27, "gap_type": "direct", "valence_top_at": "zone-boundary point k = (0, 0.5, 0.5)", "conduction_bottom_at": "zone-boundary point k = (0, 0.5, 0.5)", "least_direct_gap_eV": 5.27, "sizes_of_the_largest_moments_within_atomic_spheres_μB": {"Fe": 4.07, "F": 0.12}}, "ground_state": {"method": "r²SCAN+U", "program": "dft", "energy_above_hull_meV_per_atom": 0, "band_gap_eV": 3.92, "magnetic_order": "antiferromagnetic"}, "notes_on_the_results": {"notes": ["The conduction bands are as low at the zone-boundary point k = (0, 0.5, 0), to within 0.01 eV."]}, "run_times": {"this_property": ["HSE06 single point with band energies (52 atoms, 10 k-points, bands at 6 k-points, spin-polarised): 74 s on 32 vCPUs (AMD EPYC)."]}}